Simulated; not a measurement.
{"formula": "Tl4SnSe4", "space_group": "P2_1/c", "property": "Mössbauer parameters", "of": {"nucleus": "119Sn"}, "method": {"name": "r²SCAN+rVV10", "program": "dft", "known_error": "In our tests its isomer shifts missed 27 measured ones by 0.12 mm/s on average, and its splittings were typically a quarter off, and too large for tin(II)."}, "notes": ["The parameters are for atoms at rest. Velocities are for the γ ray of 23.87 keV. The splitting has the sign of eQVzz, for the excited level's tabulated quadrupole moment Q of −132 mb (Stone, IAEA, INDC(NDS)-0833, 2021).", "The isomer shift is against CaSnO₃ or SnO₂, from the density at the nucleus by a straight line that is fitted to the measured shifts of 27 sites. How well it ranks similar crystals hasn't been tested.", "Spin–orbit coupling is left out, which can move the gradients at and beside Tl and Sn. In our tests it moved some heavy elements' by next to nothing, and Bi's in Bi₂Se₃ by over half.", "Where the asymmetry is near 1, the signs and Vzz's axis say little.", "The remaining notes are on the crystal's structure and ground state.", "The gap in r²SCAN+rVV10 is typically 20 to 30% too narrow, by our tests."], "caution": "The crystal's structure or ground state is in some doubt; see the notes after the results.", "values": {"sites": {"Sn": {"isomer_shift_mm_per_s": 1.57, "quadrupole_splitting_mm_per_s": 0.13, "Vzz_1e21_V_per_m2": -1.36, "asymmetry": 0.83, "Vzz_axis": "at 38° to its shortest bond (to Se)"}}}, "structure": {"cell": {"a": 8.476, "b": 8.413, "c": 15.85, "beta": 102.65}, "sites": [["Tl", "4e", 0.0332, 0.0235, 0.1227], ["Tl", "4e", 0.2051, 0.1042, 0.6344], ["Tl", "4e", 0.3902, 0.6728, 0.6154], ["Tl", "4e", 0.3995, 0.7013, 0.3658], ["Sn", "4e", 0.2035, 0.1156, 0.3784], ["Se", "4e", 0.0672, 0.6885, 0.2195], ["Se", "4e", 0.1736, 0.6263, 0.97], ["Se", "4e", 0.297, 0.1401, 0.9693], ["Se", "4e", 0.4094, 0.056, 0.2876]], "relaxed_in": "r²SCAN+rVV10", "starting_structure": "a calculated one from the Materials Cloud three-dimensional crystals database, as copied in the data set Massive Atomic Diversity"}, "ground_state": {"method": "r²SCAN+rVV10", "program": "dft", "energy_above_hull_meV_per_atom": 0, "magnetic_order": "none"}, "notes_on_the_results": {"notes": ["By Löwdin's projections, Sn's valence shell holds 1.24 s and 2.04 p electrons, of which the p orbital along the axis of Vzz holds 0.68 electrons, and the two across it 0.68 each on average. These counts move charge from anions to cations, so they compare only between sites with like neighbours, and to about 0.03 electron. In our tests an imbalance of under 0.2 electron followed the gradient poorly. In a few test crystals an s electron was worth about +3.6 mm/s of shift, and a p electron −0.4.", "The remaining notes are on the crystal's structure and ground state.", "Learned potentials relaxed some other structures of this formula and put them higher, and DFT didn't calculate them, so one may still be lower."]}, "run_times": {"this_property": ["r²SCAN+rVV10 single point with electric field gradients (36 atoms, 40 k-points): 44 s on 16 vCPUs (AMD EPYC).", "r²SCAN+rVV10 single point (36 atoms, 40 k-points): 63 s on 16 vCPUs (AMD EPYC).", "Together these used 29 vCPU-minutes."]}}